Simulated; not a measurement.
{"material": "amorphous Zr₀.₇Al₀.₃O₁.₅₉N₀.₁₈ on GaN", "family": "amorphous insulators on GaN and silicon carbide", "design": {"channel": "GaN", "host": "Zr", "guest": "Al", "share": 0.3, "nitrogen": 0.1}, "what": "one periodic stack of amorphous Zr₀.₇Al₀.₃O₁.₅₉N₀.₁₈ and GaN(0001), with two interfaces", "formula": "Al12Ga120Zr28H18N128O71", "method": "Quenched from the melt with the learned potential PET-MAD, and partly relaxed in r²SCAN with the channel's inner planes held. The barriers use this stack's line-up, HSE06 edges for the channel, and dielectric-dependent PBE0 edges for the vibrating glass. The channel is two mirrored halves, whose backs are capped with hydrogen and face each other across a gap.", "check_against_measurements": {"summary": "Barriers for holes were compared with 18 photoemission values from three groups, mostly of simple oxides on GaN. A change of insulator within one group's values was 0.63 eV off, against 1.03 eV for predicting no change, but among the metal oxides alone it was hardly better than predicting no change. Barriers for electrons failed the same check (1.6 eV off, no better than no change), and oxynitrides, the interface's own dipole and the other properties are unchecked.", "properties": {"barrier for holes": {"bar": "missed, with an error in a change of 0.63 eV, where 0.5 was allowed and predicting no change gives 1.03", "least_change_taken_as_resolved": "0.65 eV"}}, "failed": {"barrier for electrons": "an error in a change of 1.63 eV, against a bar of 0.50 and 1.60 for predicting no change"}}, "known_limit": "Against 12 measured cases on GaN and SiC, ten of this method's conduction edges were within about 0.8 eV, as often high as low. MgO's was about 3 eV too low, and that of an oxide of Al and Ti 1.5 eV too high. So a change in the barrier for electrons between insulators was no better than predicting none.", "caveats": ["By our own rule, a cell is partly crystallised if its cations' strongest Bragg peak is over half a perfect crystal's. Glassy ones have 0.15 to 0.4 of it, and some lie between.", "The hybrid's gaps of these glasses can miss those of real films by about 2 eV either way. Silica's is 9.9 eV against a measured 8.9 (Afanas'ev and Stesmans, 2000), and MgO's barriers on GaN are 2.3 eV for holes and 0.1 for electrons, against a measured 1.2 and 2.8 (Supardan and colleagues, 2019)."], "against_photoemission": "This very pair wasn't compared. In the check's ZrO₂ on GaN, the insulator's conduction edge over the channel's valence edge is 0.32 eV below one group's measured value, and the barrier for holes is 0.75 eV above one group's measured value. Nitrogen moves the valence edge, and this design may miss by another amount.", "quench_ps": 13.8, "partly_crystallised": false, "strongest_bragg_peak_of_the_cations": 0.189, "barriers_ev": {"electrons": 1.5, "holes": 0.458}, "r2scan_gap_at_one_k_point_ev": 1.686, "largest_force_left_ev_angstrom": 0.04, "structure_from_learned_potential": {"lattice_angstrom": [[9.567, 5.524, 0.0], [-9.567, 5.524, 0.0], [0.0, 0.0, 44.923]], "sites_fractional": [["Ga", 0.9996, 0.4998, 0.6251], ["Ga", 0.1677, 0.8295, 0.6227], ["Ga", 0.001, 0.9989, 0.6226], ["Ga", 0.1668, 0.3333, 0.6248], ["Ga", 0.3315, 0.6655, 0.6221], ["Ga", 0.338, 0.1689, 0.6209], ["Ga", 0.5018, 0.5004, 0.6276], ["Ga", 0.6641, 0.8328, 0.623], ["Ga", 0.499, 0.0026, 0.6203], ["Ga", 0.6626, 0.332, 0.6246], ["Ga", 0.8321, 0.6673, 0.6243], ["Ga", 0.8345, 0.1696, 0.6294], ["N", 0.1656, 0.6641, 0.6086], ["N", 0.3293, 0.9985, 0.6083], ["N", 0.1662, 0.167, 0.6098], ["N", 0.3348, 0.4984, 0.611], ["N", 0.4989, 0.8326, 0.6087], ["N", 0.5023, 0.3384, 0.6094], ["N", 0.6656, 0.6662, 0.6105], ["N", 0.8336, 0.0026, 0.6123], ["N", 0.6716, 0.1697, 0.6106], ["N", 0.8306, 0.5002, 0.6108], ["N", 0.9995, 0.8318, 0.6099], ["N", 0.9993, 0.3304, 0.6114], ["Ga", 0.1662, 0.6658, 0.566], ["Ga", 0.3322, 0.9993, 0.5655], ["Ga", 0.1664, 0.1672, 0.5663], ["Ga", 0.3339, 0.4992, 0.5671], ["Ga", 0.4997, 0.8326, 0.5658], ["Ga", 0.5014, 0.3353, 0.5664], ["Ga", 0.6662, 0.6658, 0.567], ["Ga", 0.8333, 0.0015, 0.5675], ["Ga", 0.6691, 0.1683, 0.567], ["Ga", 0.8332, 0.5002, 0.5672], ["Ga", 0.9997, 0.8327, 0.5664], ["Ga", 0.9995, 0.3325, 0.5676], ["N", 0.0, 0.5, 0.5525], ["N", 0.1667, 0.8333, 0.5525], ["N", 0.0, 0.0, 0.5525], ["N", 0.1667, 0.3333, 0.5525], ["N", 0.3333, 0.6667, 0.5525], ["N", 0.3333, 0.1667, 0.5525], ["N", 0.5, 0.5, 0.5525], ["N", 0.6667, 0.8333, 0.5525], ["N", 0.5, 0.0, 0.5525], ["N", 0.6667, 0.3333, 0.5525], ["N", 0.8333, 0.6667, 0.5525], ["N", 0.8333, 0.1667, 0.5525], ["Ga", 0.0, 0.5, 0.5089], ["Ga", 0.1667, 0.8333, 0.5089], ["Ga", 0.0, 0.0, 0.5089], ["Ga", 0.1667, 0.3333, 0.5089], ["Ga", 0.3333, 0.6667, 0.5089], ["Ga", 0.3333, 0.1667, 0.5089], ["Ga", 0.5, 0.5, 0.5089], ["Ga", 0.6667, 0.8333, 0.5089], ["Ga", 0.5, 0.0, 0.5089], ["Ga", 0.6667, 0.3333, 0.5089], ["Ga", 0.8333, 0.6667, 0.5089], ["Ga", 0.8333, 0.1667, 0.5089], ["N", 0.1667, 0.6667, 0.4947], ["N", 0.3333, 1.0, 0.4947], ["N", 0.1667, 0.1667, 0.4947], ["N", 0.3333, 0.5, 0.4947], ["N", 0.5, 0.8333, 0.4947], ["N", 0.5, 0.3333, 0.4947], ["N", 0.6667, 0.6667, 0.4947], ["N", 0.8333, 1.0, 0.4947], ["N", 0.6667, 0.1667, 0.4947], ["N", 0.8333, 0.5, 0.4947], ["N", 0.0, 0.8333, 0.4947], ["N", 1.0, 0.3333, 0.4947], ["Ga", 0.1667, 0.6667, 0.4511], ["Ga", 0.3333, 1.0, 0.4511], ["Ga", 0.1667, 0.1667, 0.4511], ["Ga", 0.3333, 0.5, 0.4511], ["Ga", 0.5, 0.8333, 0.4511], ["Ga", 0.5, 0.3333, 0.4511], ["Ga", 0.6667, 0.6667, 0.4511], ["Ga", 0.8333, 1.0, 0.4511], ["Ga", 0.6667, 0.1667, 0.4511], ["Ga", 0.8333, 0.5, 0.4511], ["Ga", 0.0, 0.8333, 0.4511], ["Ga", 1.0, 0.3333, 0.4511], ["N", 0.0, 0.5, 0.4369], ["N", 0.1667, 0.8333, 0.4369], ["N", 0.0, 0.0, 0.4369], ["N", 0.1667, 0.3333, 0.4369], ["N", 0.3333, 0.6667, 0.4369], ["N", 0.3333, 0.1667, 0.4369], ["N", 0.5, 0.5, 0.4369], ["N", 0.6667, 0.8333, 0.4369], ["N", 0.5, 0.0, 0.4369], ["N", 0.6667, 0.3333, 0.4369], ["N", 0.8333, 0.6667, 0.4369], ["N", 0.8333, 0.1667, 0.4369], ["Ga", 0.0, 0.5, 0.3933], ["Ga", 0.1667, 0.8333, 0.3933], ["Ga", 0.0, 0.0, 0.3933], ["Ga", 0.1667, 0.3333, 0.3933], ["Ga", 0.3333, 0.6667, 0.3933], ["Ga", 0.3333, 0.1667, 0.3933], ["Ga", 0.5, 0.5, 0.3933], ["Ga", 0.6667, 0.8333, 0.3933], ["Ga", 0.5, 0.0, 0.3933], ["Ga", 0.6667, 0.3333, 0.3933], ["Ga", 0.8333, 0.6667, 0.3933], ["Ga", 0.8333, 0.1667, 0.3933], ["N", 0.1667, 0.6667, 0.3791], ["N", 0.3333, 1.0, 0.3791], ["N", 0.1667, 0.1667, 0.3791], ["N", 0.3333, 0.5, 0.3791], ["N", 0.5, 0.8333, 0.3791], ["N", 0.5, 0.3333, 0.3791], ["N", 0.6667, 0.6667, 0.3791], ["N", 0.8333, 1.0, 0.3791], ["N", 0.6667, 0.1667, 0.3791], ["N", 0.8333, 0.5, 0.3791], ["N", 0.0, 0.8333, 0.3791], ["N", 1.0, 0.3333, 0.3791], ["H", 0.3333, 1.0, 0.3564], ["H", 0.1667, 0.1667, 0.3564], ["H", 0.3333, 0.5, 0.3564], ["H", 0.5, 0.8333, 0.3564], ["H", 0.6667, 0.6667, 0.3564], ["H", 0.6667, 0.1667, 0.3564], ["H", 0.8333, 0.5, 0.3564], ["H", 0.0, 0.8333, 0.3564], ["H", 1.0, 0.3333, 0.3564], ["Ga", 0.001, 0.502, 0.9958], ["Ga", 0.1684, 0.8307, 0.9999], ["Ga", 0.0061, 0.0023, 0.9984], ["Ga", 0.1689, 0.3367, 0.0019], ["Ga", 0.3416, 0.6679, 0.0029], ["Ga", 0.3372, 0.1665, 0.9988], ["Ga", 0.5029, 0.5014, 0.9987], ["Ga", 0.6714, 0.844, 0.0006], ["Ga", 0.5051, 0.0055, 0.9992], ["Ga", 0.6746, 0.3374, 0.9995], ["Ga", 0.8362, 0.6692, 0.0014], ["Ga", 0.8391, 0.1751, 0.0018], ["N", 0.1686, 0.6644, 0.0137], ["N", 0.3349, 0.999, 0.0132], ["N", 0.1721, 0.1682, 0.0135], ["N", 0.34, 0.4994, 0.0152], ["N", 0.5054, 0.8407, 0.0149], ["N", 0.5048, 0.3358, 0.0131], ["N", 0.6671, 0.6719, 0.013], ["N", 0.8409, 0.006, 0.0139], ["N", 0.6686, 0.1706, 0.0148], ["N", 0.838, 0.503, 0.014], ["N", 0.0043, 0.8356, 0.0143], ["N", 0.0026, 0.3411, 0.0151], ["Ga", 0.1655, 0.6653, 0.0573], ["Ga", 0.3336, 0.9998, 0.0572], ["Ga", 0.1674, 0.1664, 0.0573], ["Ga", 0.3345, 0.4994, 0.0583], ["Ga", 0.5011, 0.8351, 0.0582], ["Ga", 0.5007, 0.3337, 0.0571], ["Ga", 0.6661, 0.667, 0.0574], ["Ga", 0.8351, 0.001, 0.0576], ["Ga", 0.6666, 0.1672, 0.0579], ["Ga", 0.8347, 0.4998, 0.0574], ["Ga", 0.0011, 0.8342, 0.0577], ["Ga", 0.0003, 0.3354, 0.0579], ["N", 0.0, 0.5, 0.0721], ["N", 0.1667, 0.8333, 0.0721], ["N", 0.0, 0.0, 0.0721], ["N", 0.1667, 0.3333, 0.0721], ["N", 0.3333, 0.6667, 0.0721], ["N", 0.3333, 0.1667, 0.0721], ["N", 0.5, 0.5, 0.0721], ["N", 0.6667, 0.8333, 0.0721], ["N", 0.5, 0.0, 0.0721], ["N", 0.6667, 0.3333, 0.0721], ["N", 0.8333, 0.6667, 0.0721], ["N", 0.8333, 0.1667, 0.0721], ["Ga", 0.0, 0.5, 0.1156], ["Ga", 0.1667, 0.8333, 0.1156], ["Ga", 0.0, 0.0, 0.1156], ["Ga", 0.1667, 0.3333, 0.1156], ["Ga", 0.3333, 0.6667, 0.1156], ["Ga", 0.3333, 0.1667, 0.1156], ["Ga", 0.5, 0.5, 0.1156], ["Ga", 0.6667, 0.8333, 0.1156], ["Ga", 0.5, 0.0, 0.1156], ["Ga", 0.6667, 0.3333, 0.1156], ["Ga", 0.8333, 0.6667, 0.1156], ["Ga", 0.8333, 0.1667, 0.1156], ["N", 0.1667, 0.6667, 0.1299], ["N", 0.3333, 1.0, 0.1299], ["N", 0.1667, 0.1667, 0.1299], ["N", 0.3333, 0.5, 0.1299], ["N", 0.5, 0.8333, 0.1299], ["N", 0.5, 0.3333, 0.1299], ["N", 0.6667, 0.6667, 0.1299], ["N", 0.8333, 1.0, 0.1299], ["N", 0.6667, 0.1667, 0.1299], ["N", 0.8333, 0.5, 0.1299], ["N", 0.0, 0.8333, 0.1299], ["N", 1.0, 0.3333, 0.1299], ["Ga", 0.1667, 0.6667, 0.1734], ["Ga", 0.3333, 1.0, 0.1734], ["Ga", 0.1667, 0.1667, 0.1734], ["Ga", 0.3333, 0.5, 0.1734], ["Ga", 0.5, 0.8333, 0.1734], ["Ga", 0.5, 0.3333, 0.1734], ["Ga", 0.6667, 0.6667, 0.1734], ["Ga", 0.8333, 1.0, 0.1734], ["Ga", 0.6667, 0.1667, 0.1734], ["Ga", 0.8333, 0.5, 0.1734], ["Ga", 0.0, 0.8333, 0.1734], ["Ga", 1.0, 0.3333, 0.1734], ["N", 0.0, 0.5, 0.1877], ["N", 0.1667, 0.8333, 0.1877], ["N", 0.0, 0.0, 0.1877], ["N", 0.1667, 0.3333, 0.1877], ["N", 0.3333, 0.6667, 0.1877], ["N", 0.3333, 0.1667, 0.1877], ["N", 0.5, 0.5, 0.1877], ["N", 0.6667, 0.8333, 0.1877], ["N", 0.5, 0.0, 0.1877], ["N", 0.6667, 0.3333, 0.1877], ["N", 0.8333, 0.6667, 0.1877], ["N", 0.8333, 0.1667, 0.1877], ["Ga", 0.0, 0.5, 0.2313], ["Ga", 0.1667, 0.8333, 0.2313], ["Ga", 0.0, 0.0, 0.2313], ["Ga", 0.1667, 0.3333, 0.2313], ["Ga", 0.3333, 0.6667, 0.2313], ["Ga", 0.3333, 0.1667, 0.2313], ["Ga", 0.5, 0.5, 0.2313], ["Ga", 0.6667, 0.8333, 0.2313], ["Ga", 0.5, 0.0, 0.2313], ["Ga", 0.6667, 0.3333, 0.2313], ["Ga", 0.8333, 0.6667, 0.2313], ["Ga", 0.8333, 0.1667, 0.2313], ["N", 0.1667, 0.6667, 0.2455], ["N", 0.3333, 1.0, 0.2455], ["N", 0.1667, 0.1667, 0.2455], ["N", 0.3333, 0.5, 0.2455], ["N", 0.5, 0.8333, 0.2455], ["N", 0.5, 0.3333, 0.2455], ["N", 0.6667, 0.6667, 0.2455], ["N", 0.8333, 1.0, 0.2455], ["N", 0.6667, 0.1667, 0.2455], ["N", 0.8333, 0.5, 0.2455], ["N", 0.0, 0.8333, 0.2455], ["N", 1.0, 0.3333, 0.2455], ["H", 0.3333, 1.0, 0.2682], ["H", 0.1667, 0.1667, 0.2682], ["H", 0.3333, 0.5, 0.2682], ["H", 0.5, 0.8333, 0.2682], ["H", 0.6667, 0.6667, 0.2682], ["H", 0.6667, 0.1667, 0.2682], ["H", 0.8333, 0.5, 0.2682], ["H", 0.0, 0.8333, 0.2682], ["H", 1.0, 0.3333, 0.2682], ["O", 0.4027, 0.4014, 0.8823], ["Al", 0.1842, 0.1574, 0.677], ["O", 0.6266, 0.2053, 0.7812], ["Al", 0.2418, 0.394, 0.8865], ["O", 0.1348, 0.8624, 0.8229], ["O", 0.5163, 0.8113, 0.7657], ["O", 0.1767, 0.9701, 0.9139], ["O", 0.7633, 0.0327, 0.7606], ["O", 0.0417, 0.221, 0.733], ["O", 0.7127, 0.2146, 0.8445], ["O", 0.8413, 0.286, 0.7272], ["O", 0.6805, 0.8683, 0.9579], ["O", 0.9381, 0.3521, 0.7914], ["O", 0.0194, 0.9926, 0.958], ["Zr", 0.1772, 0.9279, 0.8677], ["O", 0.829, 0.1866, 0.9611], ["O", 0.1673, 0.609, 0.8158], ["Zr", 0.2143, 0.2567, 0.7548], ["N", 0.5118, 0.5158, 0.6702], ["Al", 0.6927, 0.502, 0.7538], ["O", 0.8302, 0.6729, 0.9605], ["O", 0.5119, 0.2541, 0.9093], ["O", 0.8516, 0.3182, 0.9044], ["O", 0.5965, 0.3871, 0.8345], ["O", 0.6081, 0.0291, 0.9055], ["Zr", 0.0025, 0.4403, 0.7523], ["Zr", 0.7643, 0.341, 0.8099], ["O", 0.2292, 0.5023, 0.7644], ["N", 0.8445, 0.5251, 0.7761], ["Zr", 0.4911, 0.8645, 0.6857], ["O", 0.4761, 0.9914, 0.66], ["O", 0.6451, 0.3242, 0.6661], ["Al", 0.1102, 0.1989, 0.8335], ["O", 0.8561, 0.8129, 0.9143], ["O", 0.6786, 0.9258, 0.8585], ["O", 0.3286, 0.7284, 0.8598], ["Zr", 0.8269, 0.3911, 0.691], ["O", 0.2424, 0.1537, 0.8498], ["O", 0.3754, 0.3846, 0.723], ["Zr", 0.1342, 0.5718, 0.8641], ["O", 0.8031, 0.5456, 0.9074], ["O", 0.9181, 0.5307, 0.841], ["O", 0.5298, 0.4959, 0.9556], ["O", 0.1282, 0.2383, 0.9063], ["O", 0.1372, 0.7954, 0.6636], ["O", 0.3436, 0.1856, 0.6615], ["Zr", 0.845, 0.9085, 0.8421], ["Al", 0.1575, 0.6508, 0.6838], ["Al", 0.8747, 0.6143, 0.8713], ["O", 0.9992, 0.8083, 0.7745], ["O", 0.3181, 0.6647, 0.664], ["Al", 0.9485, 0.695, 0.7428], ["O", 0.1876, 0.5467, 0.7126], ["O", 0.3864, 0.0454, 0.8756], ["O", 0.9412, 0.557, 0.7195], ["O", 0.3637, 0.6593, 0.963], ["O", 0.8583, 0.0804, 0.916], ["O", 0.7927, 0.8974, 0.7155], ["Zr", 0.8458, 0.1044, 0.7142], ["O", 0.6542, 0.406, 0.7203], ["Zr", 0.6222, 0.5758, 0.8186], ["N", 0.9983, 0.5035, 0.6659], ["Zr", 0.6735, 0.7019, 0.9361], ["Zr", 0.013, 0.3133, 0.9319], ["O", 0.1163, 0.6645, 0.7605], ["Zr", 0.57, 0.0409, 0.7566], ["O", 0.186, 0.315, 0.6671], ["O", 0.3523, 0.8332, 0.9148], ["N", 0.0606, 0.7128, 0.8859], ["O", 0.0057, 0.0246, 0.8126], ["O", 0.1449, 0.3408, 0.9626], ["O", 0.7414, 0.7945, 0.8021], ["Zr", 0.0261, 0.6618, 0.8031], ["Al", 0.1014, 0.9599, 0.7954], ["N", 0.9951, 0.5066, 0.9516], ["Zr", 0.4963, 0.826, 0.8844], ["Al", 0.5181, 0.3353, 0.9438], ["Zr", 0.4437, 0.264, 0.8659], ["O", 0.1631, 0.8031, 0.9583], ["O", 0.9347, 0.1294, 0.8521], ["Zr", 0.0165, 0.032, 0.9153], ["O", 0.5341, 0.0226, 0.9581], ["N", 0.1596, 0.3929, 0.8503], ["Al", 0.6976, 0.0347, 0.9414], ["O", 0.2991, 0.8082, 0.7095], ["O", 0.4603, 0.1208, 0.724], ["Zr", 0.7833, 0.1425, 0.8752], ["O", 0.5531, 0.7046, 0.904], ["O", 0.0532, 0.8371, 0.7166], ["N", 0.2051, 0.2871, 0.7976], ["O", 0.3587, 0.9121, 0.763], ["Zr", 0.2576, 0.9732, 0.7331], ["O", 0.4602, 0.5893, 0.8258], ["O", 0.7654, 0.6728, 0.7352], ["Zr", 0.3338, 0.4963, 0.6933], ["Zr", 0.9946, 0.7488, 0.9303], ["Zr", 0.4039, 0.0373, 0.9239], ["Zr", 0.6718, 0.6927, 0.6928], ["Zr", 0.2634, 0.4851, 0.8112], ["O", 0.8397, 0.1813, 0.6715], ["Zr", 0.4769, 0.2835, 0.6988], ["O", 0.6383, 0.8242, 0.6643], ["O", 0.6799, 0.3544, 0.9571], ["O", 0.0387, 0.9992, 0.6648], ["Zr", 0.7043, 0.8306, 0.7602], ["O", 0.8406, 0.7117, 0.6667], ["O", 0.7928, 0.6914, 0.85], ["Al", 0.0134, 0.8342, 0.679], ["O", 0.2171, 0.071, 0.7679], ["O", 0.488, 0.6857, 0.7137], ["N", 0.1803, 0.5052, 0.9055], ["O", 0.0042, 0.9483, 0.871], ["Al", 0.8215, 0.4242, 0.9307], ["O", 0.2334, 0.1307, 0.7122], ["O", 0.3805, 0.1747, 0.9582], ["Zr", 0.2211, 0.6524, 0.938], ["O", 0.6213, 0.0124, 0.7141], ["O", 0.5735, 0.514, 0.7767], ["Zr", 0.3143, 0.703, 0.748]]}, "structure_after_r2scan": {"lattice_angstrom": [[9.567, 5.524, 0.0], [-9.567, 5.524, 0.0], [0.0, 0.0, 44.923]], "sites_fractional": [["Ga", 0.9962, 0.5001, 0.6271], ["Ga", 0.1672, 0.8298, 0.6216], ["Ga", 0.9987, 0.9986, 0.622], ["Ga", 0.164, 0.3327, 0.6253], ["Ga", 0.3307, 0.6659, 0.6223], ["Ga", 0.3322, 0.167, 0.623], ["Ga", 0.499, 0.5001, 0.6279], ["Ga", 0.6616, 0.8324, 0.6229], ["Ga", 0.4979, 0.0021, 0.6209], ["Ga", 0.6621, 0.3316, 0.6248], ["Ga", 0.8297, 0.6665, 0.6242], ["Ga", 0.8326, 0.1633, 0.6302], ["N", 0.1631, 0.6619, 0.6089], ["N", 0.3292, 0.0007, 0.6087], ["N", 0.1644, 0.1675, 0.6097], ["N", 0.3324, 0.4979, 0.6111], ["N", 0.4968, 0.8325, 0.6086], ["N", 0.4985, 0.335, 0.6105], ["N", 0.6635, 0.6653, 0.6106], ["N", 0.8313, 0.9999, 0.6113], ["N", 0.6713, 0.1693, 0.6112], ["N", 0.8289, 0.4997, 0.611], ["N", 0.9975, 0.8306, 0.6095], ["N", 0.9959, 0.3306, 0.6125], ["Ga", 0.1656, 0.665, 0.5662], ["Ga", 0.3326, 0.0004, 0.5658], ["Ga", 0.1668, 0.1676, 0.5664], ["Ga", 0.3336, 0.4991, 0.5673], ["Ga", 0.4994, 0.8328, 0.5658], ["Ga", 0.5005, 0.3345, 0.5671], ["Ga", 0.6658, 0.6657, 0.567], ["Ga", 0.8328, 0.0012, 0.5672], ["Ga", 0.6693, 0.1683, 0.5674], ["Ga", 0.8332, 0.5, 0.5673], ["Ga", 0.9992, 0.8325, 0.5662], ["Ga", 0.9989, 0.3327, 0.5683], ["N", 0.0, 0.5, 0.5525], ["N", 0.1667, 0.8333, 0.5525], ["N", 0.0, 0.0, 0.5525], ["N", 0.1667, 0.3333, 0.5525], ["N", 0.3333, 0.6667, 0.5525], ["N", 0.3333, 0.1667, 0.5525], ["N", 0.5, 0.5, 0.5525], ["N", 0.6667, 0.8333, 0.5525], ["N", 0.5, 0.0, 0.5525], ["N", 0.6667, 0.3333, 0.5525], ["N", 0.8333, 0.6667, 0.5525], ["N", 0.8333, 0.1667, 0.5525], ["Ga", 0.0, 0.5, 0.5089], ["Ga", 0.1667, 0.8333, 0.5089], ["Ga", 0.0, 0.0, 0.5089], ["Ga", 0.1667, 0.3333, 0.5089], ["Ga", 0.3333, 0.6667, 0.5089], ["Ga", 0.3333, 0.1667, 0.5089], ["Ga", 0.5, 0.5, 0.5089], ["Ga", 0.6667, 0.8333, 0.5089], ["Ga", 0.5, 0.0, 0.5089], ["Ga", 0.6667, 0.3333, 0.5089], ["Ga", 0.8333, 0.6667, 0.5089], ["Ga", 0.8333, 0.1667, 0.5089], ["N", 0.1667, 0.6667, 0.4947], ["N", 0.3333, 1.0, 0.4947], ["N", 0.1667, 0.1667, 0.4947], ["N", 0.3333, 0.5, 0.4947], ["N", 0.5, 0.8333, 0.4947], ["N", 0.5, 0.3333, 0.4947], ["N", 0.6667, 0.6667, 0.4947], ["N", 0.8333, 1.0, 0.4947], ["N", 0.6667, 0.1667, 0.4947], ["N", 0.8333, 0.5, 0.4947], ["N", 0.0, 0.8333, 0.4947], ["N", 1.0, 0.3333, 0.4947], ["Ga", 0.1667, 0.6667, 0.4511], ["Ga", 0.3333, 1.0, 0.4511], ["Ga", 0.1667, 0.1667, 0.4511], ["Ga", 0.3333, 0.5, 0.4511], ["Ga", 0.5, 0.8333, 0.4511], ["Ga", 0.5, 0.3333, 0.4511], ["Ga", 0.6667, 0.6667, 0.4511], ["Ga", 0.8333, 1.0, 0.4511], ["Ga", 0.6667, 0.1667, 0.4511], ["Ga", 0.8333, 0.5, 0.4511], ["Ga", 0.0, 0.8333, 0.4511], ["Ga", 1.0, 0.3333, 0.4511], ["N", 0.0, 0.5, 0.4369], ["N", 0.1667, 0.8333, 0.4369], ["N", 0.0, 0.0, 0.4369], ["N", 0.1667, 0.3333, 0.4369], ["N", 0.3333, 0.6667, 0.4369], ["N", 0.3333, 0.1667, 0.4369], ["N", 0.5, 0.5, 0.4369], ["N", 0.6667, 0.8333, 0.4369], ["N", 0.5, 0.0, 0.4369], ["N", 0.6667, 0.3333, 0.4369], ["N", 0.8333, 0.6667, 0.4369], ["N", 0.8333, 0.1667, 0.4369], ["Ga", 0.0, 0.5, 0.3933], ["Ga", 0.1667, 0.8333, 0.3933], ["Ga", 0.0, 0.0, 0.3933], ["Ga", 0.1667, 0.3333, 0.3933], ["Ga", 0.3333, 0.6667, 0.3933], ["Ga", 0.3333, 0.1667, 0.3933], ["Ga", 0.5, 0.5, 0.3933], ["Ga", 0.6667, 0.8333, 0.3933], ["Ga", 0.5, 0.0, 0.3933], ["Ga", 0.6667, 0.3333, 0.3933], ["Ga", 0.8333, 0.6667, 0.3933], ["Ga", 0.8333, 0.1667, 0.3933], ["N", 0.1667, 0.6667, 0.3791], ["N", 0.3333, 1.0, 0.3791], ["N", 0.1667, 0.1667, 0.3791], ["N", 0.3333, 0.5, 0.3791], ["N", 0.5, 0.8333, 0.3791], ["N", 0.5, 0.3333, 0.3791], ["N", 0.6667, 0.6667, 0.3791], ["N", 0.8333, 1.0, 0.3791], ["N", 0.6667, 0.1667, 0.3791], ["N", 0.8333, 0.5, 0.3791], ["N", 0.0, 0.8333, 0.3791], ["N", 1.0, 0.3333, 0.3791], ["H", 0.3333, 1.0, 0.3564], ["H", 0.1667, 0.1667, 0.3564], ["H", 0.3333, 0.5, 0.3564], ["H", 0.5, 0.8333, 0.3564], ["H", 0.6667, 0.6667, 0.3564], ["H", 0.6667, 0.1667, 0.3564], ["H", 0.8333, 0.5, 0.3564], ["H", 0.0, 0.8333, 0.3564], ["H", 1.0, 0.3333, 0.3564], ["Ga", 0.9995, 0.5006, 0.9961], ["Ga", 0.1677, 0.8294, 0.0005], ["Ga", 0.0048, 0.9989, 0.9979], ["Ga", 0.1665, 0.3337, 0.0021], ["Ga", 0.3389, 0.6656, 0.0028], ["Ga", 0.3363, 0.1652, 0.9993], ["Ga", 0.5016, 0.4995, 0.9989], ["Ga", 0.6701, 0.8416, 0.0006], ["Ga", 0.5039, 0.0036, 0.9996], ["Ga", 0.6731, 0.3358, 0.9999], ["Ga", 0.8338, 0.6673, 0.0019], ["Ga", 0.8376, 0.1731, 0.0019], ["N", 0.1675, 0.663, 0.0141], ["N", 0.3343, 0.9981, 0.0136], ["N", 0.17, 0.165, 0.0136], ["N", 0.338, 0.497, 0.0151], ["N", 0.5039, 0.8381, 0.0149], ["N", 0.5039, 0.3347, 0.0135], ["N", 0.6651, 0.6701, 0.0135], ["N", 0.8402, 0.004, 0.0138], ["N", 0.6675, 0.1691, 0.0151], ["N", 0.8366, 0.5017, 0.0143], ["N", 0.003, 0.8335, 0.0145], ["N", 0.0013, 0.3394, 0.0153], ["Ga", 0.1653, 0.6651, 0.0574], ["Ga", 0.3336, 0.9997, 0.0573], ["Ga", 0.167, 0.1658, 0.0572], ["Ga", 0.3343, 0.4991, 0.0581], ["Ga", 0.5008, 0.8347, 0.058], ["Ga", 0.5006, 0.3337, 0.0572], ["Ga", 0.6657, 0.6669, 0.0575], ["Ga", 0.835, 0.0008, 0.0574], ["Ga", 0.6664, 0.1671, 0.058], ["Ga", 0.8345, 0.4997, 0.0575], ["Ga", 0.0008, 0.834, 0.0577], ["Ga", 1.0, 0.3352, 0.0579], ["N", 0.0, 0.5, 0.0721], ["N", 0.1667, 0.8333, 0.0721], ["N", 0.0, 0.0, 0.0721], ["N", 0.1667, 0.3333, 0.0721], ["N", 0.3333, 0.6667, 0.0721], ["N", 0.3333, 0.1667, 0.0721], ["N", 0.5, 0.5, 0.0721], ["N", 0.6667, 0.8333, 0.0721], ["N", 0.5, 0.0, 0.0721], ["N", 0.6667, 0.3333, 0.0721], ["N", 0.8333, 0.6667, 0.0721], ["N", 0.8333, 0.1667, 0.0721], ["Ga", 0.0, 0.5, 0.1156], ["Ga", 0.1667, 0.8333, 0.1156], ["Ga", 0.0, 0.0, 0.1156], ["Ga", 0.1667, 0.3333, 0.1156], ["Ga", 0.3333, 0.6667, 0.1156], ["Ga", 0.3333, 0.1667, 0.1156], ["Ga", 0.5, 0.5, 0.1156], ["Ga", 0.6667, 0.8333, 0.1156], ["Ga", 0.5, 0.0, 0.1156], ["Ga", 0.6667, 0.3333, 0.1156], ["Ga", 0.8333, 0.6667, 0.1156], ["Ga", 0.8333, 0.1667, 0.1156], ["N", 0.1667, 0.6667, 0.1299], ["N", 0.3333, 1.0, 0.1299], ["N", 0.1667, 0.1667, 0.1299], ["N", 0.3333, 0.5, 0.1299], ["N", 0.5, 0.8333, 0.1299], ["N", 0.5, 0.3333, 0.1299], ["N", 0.6667, 0.6667, 0.1299], ["N", 0.8333, 1.0, 0.1299], ["N", 0.6667, 0.1667, 0.1299], ["N", 0.8333, 0.5, 0.1299], ["N", 0.0, 0.8333, 0.1299], ["N", 1.0, 0.3333, 0.1299], ["Ga", 0.1667, 0.6667, 0.1734], ["Ga", 0.3333, 1.0, 0.1734], ["Ga", 0.1667, 0.1667, 0.1734], ["Ga", 0.3333, 0.5, 0.1734], ["Ga", 0.5, 0.8333, 0.1734], ["Ga", 0.5, 0.3333, 0.1734], ["Ga", 0.6667, 0.6667, 0.1734], ["Ga", 0.8333, 1.0, 0.1734], ["Ga", 0.6667, 0.1667, 0.1734], ["Ga", 0.8333, 0.5, 0.1734], ["Ga", 0.0, 0.8333, 0.1734], ["Ga", 1.0, 0.3333, 0.1734], ["N", 0.0, 0.5, 0.1877], ["N", 0.1667, 0.8333, 0.1877], ["N", 0.0, 0.0, 0.1877], ["N", 0.1667, 0.3333, 0.1877], ["N", 0.3333, 0.6667, 0.1877], ["N", 0.3333, 0.1667, 0.1877], ["N", 0.5, 0.5, 0.1877], ["N", 0.6667, 0.8333, 0.1877], ["N", 0.5, 0.0, 0.1877], ["N", 0.6667, 0.3333, 0.1877], ["N", 0.8333, 0.6667, 0.1877], ["N", 0.8333, 0.1667, 0.1877], ["Ga", 0.0, 0.5, 0.2313], ["Ga", 0.1667, 0.8333, 0.2313], ["Ga", 0.0, 0.0, 0.2313], ["Ga", 0.1667, 0.3333, 0.2313], ["Ga", 0.3333, 0.6667, 0.2313], ["Ga", 0.3333, 0.1667, 0.2313], ["Ga", 0.5, 0.5, 0.2313], ["Ga", 0.6667, 0.8333, 0.2313], ["Ga", 0.5, 0.0, 0.2313], ["Ga", 0.6667, 0.3333, 0.2313], ["Ga", 0.8333, 0.6667, 0.2313], ["Ga", 0.8333, 0.1667, 0.2313], ["N", 0.1667, 0.6667, 0.2455], ["N", 0.3333, 1.0, 0.2455], ["N", 0.1667, 0.1667, 0.2455], ["N", 0.3333, 0.5, 0.2455], ["N", 0.5, 0.8333, 0.2455], ["N", 0.5, 0.3333, 0.2455], ["N", 0.6667, 0.6667, 0.2455], ["N", 0.8333, 1.0, 0.2455], ["N", 0.6667, 0.1667, 0.2455], ["N", 0.8333, 0.5, 0.2455], ["N", 0.0, 0.8333, 0.2455], ["N", 1.0, 0.3333, 0.2455], ["H", 0.3333, 1.0, 0.2682], ["H", 0.1667, 0.1667, 0.2682], ["H", 0.3333, 0.5, 0.2682], ["H", 0.5, 0.8333, 0.2682], ["H", 0.6667, 0.6667, 0.2682], ["H", 0.6667, 0.1667, 0.2682], ["H", 0.8333, 0.5, 0.2682], ["H", 0.0, 0.8333, 0.2682], ["H", 1.0, 0.3333, 0.2682], ["O", 0.4007, 0.3956, 0.8864], ["Al", 0.1658, 0.1558, 0.6792], ["O", 0.611, 0.1953, 0.784], ["Al", 0.2417, 0.3933, 0.8876], ["O", 0.121, 0.8432, 0.8243], ["O", 0.4999, 0.8046, 0.769], ["O", 0.1776, 0.972, 0.9143], ["O", 0.7492, 0.0228, 0.7627], ["O", 0.0222, 0.2394, 0.7389], ["O", 0.7053, 0.2185, 0.8472], ["O", 0.8337, 0.2908, 0.7236], ["O", 0.6768, 0.864, 0.9581], ["O", 0.9234, 0.4014, 0.7883], ["O", 0.0161, 0.9759, 0.9577], ["Zr", 0.1753, 0.9186, 0.8688], ["O", 0.8234, 0.1831, 0.9615], ["O", 0.159, 0.5967, 0.8169], ["Zr", 0.2013, 0.2559, 0.7556], ["N", 0.5043, 0.5118, 0.6706], ["Al", 0.6813, 0.5256, 0.7557], ["O", 0.8243, 0.6718, 0.9613], ["O", 0.5121, 0.2498, 0.9102], ["O", 0.8467, 0.3167, 0.9053], ["O", 0.5864, 0.3852, 0.8351], ["O", 0.6064, 0.0268, 0.9061], ["Zr", 0.0135, 0.429, 0.7496], ["Zr", 0.7347, 0.3413, 0.8124], ["O", 0.2328, 0.497, 0.7634], ["N", 0.7796, 0.5367, 0.7897], ["Zr", 0.4936, 0.8719, 0.6875], ["O", 0.4815, 0.9949, 0.6605], ["O", 0.6472, 0.3353, 0.6666], ["Al", 0.113, 0.1991, 0.8345], ["O", 0.8509, 0.8126, 0.9144], ["O", 0.678, 0.9284, 0.8591], ["O", 0.3193, 0.7304, 0.8602], ["Zr", 0.8217, 0.42, 0.6945], ["O", 0.2423, 0.1533, 0.8508], ["O", 0.3569, 0.3745, 0.7212], ["Zr", 0.1266, 0.5655, 0.8639], ["O", 0.7953, 0.5445, 0.9087], ["O", 0.9171, 0.5274, 0.8441], ["O", 0.527, 0.4939, 0.9561], ["O", 0.1236, 0.2369, 0.9065], ["O", 0.1434, 0.8029, 0.6623], ["O", 0.3261, 0.1815, 0.6641], ["Zr", 0.8467, 0.9127, 0.8432], ["Al", 0.1657, 0.6633, 0.6829], ["Al", 0.8737, 0.6152, 0.8733], ["O", 0.0078, 0.8049, 0.7736], ["O", 0.3176, 0.6662, 0.6639], ["Al", 0.948, 0.7154, 0.7404], ["O", 0.1802, 0.55, 0.7124], ["O", 0.3837, 0.042, 0.8763], ["O", 0.9212, 0.5528, 0.7279], ["O", 0.3523, 0.6524, 0.9629], ["O", 0.8569, 0.08, 0.9167], ["O", 0.7643, 0.8923, 0.7159], ["Zr", 0.8309, 0.1025, 0.7158], ["O", 0.6454, 0.4288, 0.722], ["Zr", 0.6403, 0.5852, 0.818], ["N", 0.9929, 0.5167, 0.6684], ["Zr", 0.6678, 0.6979, 0.9353], ["Zr", 0.0089, 0.3112, 0.9322], ["O", 0.113, 0.65, 0.7625], ["Zr", 0.5657, 0.0272, 0.7618], ["O", 0.1771, 0.3169, 0.6675], ["O", 0.3507, 0.8332, 0.915], ["N", 0.0575, 0.7117, 0.889], ["O", 0.0106, 0.0223, 0.814], ["O", 0.1351, 0.3245, 0.9629], ["O", 0.7449, 0.8064, 0.8037], ["Zr", 0.0087, 0.6393, 0.8026], ["Al", 0.1012, 0.9512, 0.797], ["N", 0.9922, 0.5047, 0.9525], ["Zr", 0.4913, 0.8268, 0.8837], ["Al", 0.5164, 0.334, 0.944], ["Zr", 0.4389, 0.261, 0.8674], ["O", 0.1631, 0.804, 0.9591], ["O", 0.9344, 0.1313, 0.8526], ["Zr", 0.0155, 0.0315, 0.915], ["O", 0.5308, 0.019, 0.9586], ["N", 0.1663, 0.3936, 0.8508], ["Al", 0.694, 0.031, 0.9417], ["O", 0.299, 0.8101, 0.7087], ["O", 0.432, 0.1391, 0.7204], ["Zr", 0.7802, 0.1423, 0.876], ["O", 0.5447, 0.7056, 0.9045], ["O", 0.0557, 0.8349, 0.7137], ["N", 0.2017, 0.2876, 0.7984], ["O", 0.349, 0.9135, 0.7615], ["Zr", 0.2508, 0.9871, 0.7334], ["O", 0.4651, 0.5795, 0.8274], ["O", 0.775, 0.6906, 0.7351], ["Zr", 0.3264, 0.4985, 0.6935], ["Zr", 0.9916, 0.7544, 0.9325], ["Zr", 0.4009, 0.0358, 0.9247], ["Zr", 0.6681, 0.6986, 0.6925], ["Zr", 0.2711, 0.4892, 0.812], ["O", 0.8375, 0.1439, 0.6713], ["Zr", 0.4823, 0.3088, 0.6958], ["O", 0.6314, 0.8206, 0.6638], ["O", 0.6779, 0.3544, 0.958], ["O", 0.033, 0.9963, 0.6633], ["Zr", 0.6821, 0.8065, 0.7623], ["O", 0.8376, 0.7078, 0.667], ["O", 0.7909, 0.6918, 0.8516], ["Al", 0.0142, 0.8354, 0.6766], ["O", 0.2156, 0.073, 0.7702], ["O", 0.4833, 0.685, 0.7139], ["N", 0.1737, 0.5011, 0.9058], ["O", 0.0057, 0.9473, 0.872], ["Al", 0.8185, 0.4244, 0.9314], ["O", 0.1657, 0.1122, 0.716], ["O", 0.3794, 0.1741, 0.9589], ["Zr", 0.2157, 0.6521, 0.9371], ["O", 0.6063, 0.0222, 0.7173], ["O", 0.5704, 0.58, 0.7717], ["Zr", 0.3054, 0.7041, 0.7484]]}, "definitions": "The barrier for holes is the channel's valence edge less the insulator's, and that for electrons is the insulator's conduction edge less the channel's. By our own rule, the glass's valence edge passes over one filled level for every 20 anions, which in oxides usually puts it 0.2 to 0.7 eV under the highest, and with nitrogen can put it further. Its conduction edge passes over up to as many empty levels that are spread over fewer than ten atoms.", "run_times": ["r²SCAN and HSE06 on the channel's crystal (4 atoms): 11 s on 16 vCPUs (Intel Xeon).", "melt, quench and vibrations of the glass with PET-MAD, 6 runs (110 atoms): 2,106 to 2,464 s each on 4 vCPUs (AMD EPYC).", "r²SCAN relaxation of the glass in the DFT code, 6 runs (110 atoms): 130 to 495 s each on 16 vCPUs (AMD EPYC, Intel Xeon).", "levels of the glass in the DFT code, once with HSE06 and twice with dielectric-dependent PBE0, 6 runs (110 atoms): 239 to 663 s each on 16 vCPUs (AMD EPYC, Intel Xeon).", "melt and quench of the insulator on the channel with PET-MAD, 10 runs (287 atoms): 683 to 1,564 s each on 16 vCPUs (AMD EPYC, Intel Xeon).", "r²SCAN relaxation of the stack in the DFT code, 10 runs (377 atoms): 298 to 596 s each on 16 vCPUs (AMD EPYC, Intel Xeon)."]}